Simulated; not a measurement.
{"formula": "Tl2PbTe2", "space_group": "R-3m", "property": "Bader charges", "method": {"name": "r²SCAN+rVV10, with Bader's analysis of the density", "program": "our DFT code", "known_error": "In our tests on over 100 crystals, our DFT code's and VASP's mean charges of an element differed by 0.01 e in the median, and by about 0.3 e at most, in perchlorates, where our DFT code's match a calculation with all the electrons."}, "notes": ["A Bader charge is not an oxidation state: in a salt it's usually smaller, and in an alloy it also counts how the atoms share the space.", "Our own script averages the atoms' charges, and gives any maximum of the density on a bond between two like atoms of a non-metal or metalloid to those atoms.", "The values leave out spin–orbit coupling.", "The remaining notes are on the crystal's structure and ground state.", "The ground state's two gaps alone don't show whether spin–orbit coupling has inverted the bands.", "Without spin–orbit coupling, the gap in r²SCAN+rVV10 of a compound of Pb, Bi or Po can be far wider than the real one, as it is in PbTe and Bi₂Te₃.", "With spin–orbit coupling a gap in r²SCAN+rVV10 is usually too narrow, unless the bands are inverted, so it needn't be nearer the real one than the gap without."], "values": {"mean_charges_e": {"Tl": 0.35, "Pb": 0.77, "Te": -0.73}, "mean_basin_volumes_Å3": {"Tl": 31.1, "Pb": 27.8, "Te": 40.9}}, "structure": {"cell": {"a": 4.679, "c": 27.204}, "sites": [["Tl", "6c", 0, 0, 0.2038], ["Pb", "3a", 0, 0, 0], ["Te", "6c", 0, 0, 0.4]], "relaxed_in": "r²SCAN+rVV10", "starting_structure": "a calculated one from the Alexandria database"}, "ground_state": {"method": "r²SCAN+rVV10", "program": "our DFT code", "energy_above_hull_meV_per_atom": 24, "magnetic_order": "none"}, "notes_on_the_results": {"notes": ["The remaining notes are on the crystal's structure and ground state.", "The crystal's relaxation began in space group C2/m with 5 atoms in the primitive cell, and ended within 0.03 Å of the higher symmetry of space group R-3m."]}, "run_times": {"this_property": ["Our DFT code, r²SCAN+rVV10 single point with Bader charges (5 atoms, 240 k-points): 22 s on 4 vCPUs (Intel Xeon)."]}}